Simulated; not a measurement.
{"series": "Core levels of the products of the adsorption of fluorinating gases on bare Cu(100)", "what_changes": "the gas", "about": "These values are gathered from the members' own records, and the series may have further members that aren't given here. A pair of members is compared in the methods that have both. The methods disagree on it if two put it in opposite orders, each by more than any stated margin, and it's otherwise too close to tell if one is within that margin. Signs are counted likewise. A percentage is null where the mean size is within the margin. Agreement between methods doesn't show that they're right.", "quantities": [{"quantity": "F 1s binding energy from the Fermi level, in eV", "methods_and_checks": ["Plane-wave PAW DFT in VASP 6.6.1, as the difference of total energies with and without a core hole, corrected on a surface for the hole's periodic images. Each functional takes the same structure, which r²SCAN+rVV10 in our DFT code relaxed, mostly from a learned potential's proposal. Each element's binding energies are tied to one measured line, so the functionals' agreement on their size shows little, and it's their changes between members that test them. The runs have a frozen core, and on our test molecules r²SCAN's 2p shifts of Al, Si, P and S were on average 6 to 7% larger than all-electron PySCF's, by up to 0.6 eV, and some metals' were off by as large a share or more. A small shift whose initial- and final-state parts nearly cancel can be off by a larger one. A member with unlike atoms of an element gives the sort that its note names. Unless the quantity names an element, that atom can be of another element from one member to the next, as the one that binds comes first. Outside metals each face has its own zero, its vacuum level, so a change of binding energy between faces includes that of their potentials, and spectra wouldn't show it as it stands. Members can differ in their site and coverage, and their own records have the known errors."], "members": [{"member": "F2", "note": "1s of F, bonded to 2 Cu of the surface; its sort is unchecked against measurements", "r²SCAN": 682.8, "RPBE": 682.83, "PBEsol": 682.9}, {"member": "NF3", "note": "1s of F, bonded to 2 Cu of the surface; its sort is unchecked against measurements", "r²SCAN": 682.79, "RPBE": 682.82, "PBEsol": 682.9}, {"member": "SF6", "note": "1s of F, bonded to 2 Cu of the surface; the mean of 1 at 683.03 and 2 at 683.61 in r²SCAN; its sort is unchecked against measurements", "r²SCAN": 683.42, "RPBE": 683.38, "PBEsol": 683.46}, {"member": "XeF2", "note": "1s of F, bonded to 2 Cu of the surface; its sort is unchecked against measurements", "r²SCAN": 682.85, "RPBE": 682.86, "PBEsol": 682.94}], "agreement": {"margin": 0.1, "all methods": {"on_each_member's_sign": {"agree": 4, "disagree": 0}, "on_each_pair's_order": {"agree": 3, "disagree": 0, "too_close_to_tell": 3}}, "RPBE against r²SCAN": {"on_each_member's_sign": {"agree": 4, "disagree": 0}, "on_each_pair's_order": {"agree": 3, "disagree": 0, "too_close_to_tell": 3}, "mean_difference": 0.0075, "mean_absolute_difference_as_percent_of_the_mean_size": 0.0, "mean_absolute_difference_in_changes_between_members_as_percent_of_their_mean_size": 11.9}, "PBEsol against r²SCAN": {"on_each_member's_sign": {"agree": 4, "disagree": 0}, "on_each_pair's_order": {"agree": 3, "disagree": 0, "too_close_to_tell": 3}, "mean_difference": 0.085, "mean_absolute_difference_as_percent_of_the_mean_size": 0.0, "mean_absolute_difference_in_changes_between_members_as_percent_of_their_mean_size": 11.3}}}, {"quantity": "shift of the named atom's line from the free molecule's, in eV", "methods_and_checks": ["Plane-wave PAW DFT in VASP 6.6.1, as the difference of total energies with and without a core hole, corrected on a surface for the hole's periodic images. Each functional takes the same structure, which r²SCAN+rVV10 in our DFT code relaxed, mostly from a learned potential's proposal. Each element's binding energies are tied to one measured line, so the functionals' agreement on their size shows little, and it's their changes between members that test them. The runs have a frozen core, and on our test molecules r²SCAN's 2p shifts of Al, Si, P and S were on average 6 to 7% larger than all-electron PySCF's, by up to 0.6 eV, and some metals' were off by as large a share or more. A small shift whose initial- and final-state parts nearly cancel can be off by a larger one. A member with unlike atoms of an element gives the sort that its note names. Unless the quantity names an element, that atom can be of another element from one member to the next, as the one that binds comes first. Outside metals each face has its own zero, its vacuum level, so a change of binding energy between faces includes that of their potentials, and spectra wouldn't show it as it stands. Members can differ in their site and coverage, and their own records have the known errors."], "members": [{"member": "F2", "note": "1s of F, bonded to 2 Cu of the surface; counted from free F2's F bonded to F; its sort is unchecked against measurements", "r²SCAN": -9.36, "RPBE": -9.47, "PBEsol": -9.26}, {"member": "NF3", "note": "1s of F, bonded to 2 Cu of the surface; counted from free NF3's F bonded to N; its sort is unchecked against measurements", "r²SCAN": -7.41, "RPBE": -7.4, "PBEsol": -7.19}, {"member": "SF6", "note": "1s of F, bonded to 2 Cu of the surface; the mean of 1 at -7.26 and 2 at -6.68 in r²SCAN; counted from free SF6's F bonded to S; its sort is unchecked against measurements", "r²SCAN": -6.87, "RPBE": -6.84, "PBEsol": -6.66}, {"member": "XeF2", "note": "3d5/2 of Xe, bonded to Cu of the surface; counted from free XeF2's Xe bonded to 2 F; its sort is unchecked against measurements", "r²SCAN": -4.86, "RPBE": -4.88, "PBEsol": -4.77}], "agreement": {"margin": 0.1, "all methods": {"on_each_member's_sign": {"agree": 4, "disagree": 0}, "on_each_pair's_order": {"agree": 6, "disagree": 0}}, "RPBE against r²SCAN": {"on_each_member's_sign": {"agree": 4, "disagree": 0}, "on_each_pair's_order": {"agree": 6, "disagree": 0}, "mean_difference": -0.0225, "mean_absolute_difference_as_percent_of_the_mean_size": 0.6, "mean_absolute_difference_in_changes_between_members_as_percent_of_their_mean_size": 3.2}, "PBEsol against r²SCAN": {"on_each_member's_sign": {"agree": 4, "disagree": 0}, "on_each_pair's_order": {"agree": 6, "disagree": 0}, "mean_difference": 0.155, "mean_absolute_difference_as_percent_of_the_mean_size": 2.2, "mean_absolute_difference_in_changes_between_members_as_percent_of_their_mean_size": 3.6}}}, {"quantity": "shift from the substrate's own line, of a surface atom that the species has changed, in eV", "methods_and_checks": ["Plane-wave PAW DFT in VASP 6.6.1, as the difference of total energies with and without a core hole, corrected on a surface for the hole's periodic images. Each functional takes the same structure, which r²SCAN+rVV10 in our DFT code relaxed, mostly from a learned potential's proposal. Each element's binding energies are tied to one measured line, so the functionals' agreement on their size shows little, and it's their changes between members that test them. The runs have a frozen core, and on our test molecules r²SCAN's 2p shifts of Al, Si, P and S were on average 6 to 7% larger than all-electron PySCF's, by up to 0.6 eV, and some metals' were off by as large a share or more. A small shift whose initial- and final-state parts nearly cancel can be off by a larger one. A member with unlike atoms of an element gives the sort that its note names. Unless the quantity names an element, that atom can be of another element from one member to the next, as the one that binds comes first. Outside metals each face has its own zero, its vacuum level, so a change of binding energy between faces includes that of their potentials, and spectra wouldn't show it as it stands. Members can differ in their site and coverage, and their own records have the known errors."], "members": [{"member": "F2", "note": "2p3/2 of surface Cu bonded to 8 Cu, and to F of the species; its sort is unchecked against measurements", "r²SCAN": -0.64, "RPBE": -0.64, "PBEsol": -0.64}, {"member": "NF3", "note": "2p3/2 of surface Cu bonded to 8 Cu, and to F of the species; its sort is unchecked against measurements", "r²SCAN": -0.65, "RPBE": -0.65, "PBEsol": -0.64}, {"member": "SF6", "note": "2p3/2 of surface Cu bonded to 8 Cu, and to F of the species; its sort is unchecked against measurements", "r²SCAN": -0.59, "RPBE": -0.6, "PBEsol": -0.6}, {"member": "XeF2", "note": "2p3/2 of surface Cu bonded to 8 Cu, and to F of the species; its sort is unchecked against measurements", "r²SCAN": -0.63, "RPBE": -0.63, "PBEsol": -0.63}], "agreement": {"margin": 0.1, "all methods": {"on_each_member's_sign": {"agree": 4, "disagree": 0}, "on_each_pair's_order": {"agree": 0, "disagree": 0, "too_close_to_tell": 6}}, "RPBE against r²SCAN": {"on_each_member's_sign": {"agree": 4, "disagree": 0}, "on_each_pair's_order": {"agree": 0, "disagree": 0, "too_close_to_tell": 6}, "mean_difference": -0.0025, "mean_absolute_difference_as_percent_of_the_mean_size": 0.4, "mean_absolute_difference_in_changes_between_members_as_percent_of_their_mean_size": null}, "PBEsol against r²SCAN": {"on_each_member's_sign": {"agree": 4, "disagree": 0}, "on_each_pair's_order": {"agree": 0, "disagree": 0, "too_close_to_tell": 6}, "mean_difference": 0.0, "mean_absolute_difference_as_percent_of_the_mean_size": 0.8, "mean_absolute_difference_in_changes_between_members_as_percent_of_their_mean_size": null}}}]}